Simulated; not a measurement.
{"fragment": "MoF", "formula": "MoF", "face": "Mo(110)", "about": "Part of a network of reactions for the thermal atomic layer deposition of Mo on itself. The slab was cut from the crystal at rev-vdW-DF2's lattice (a = 3.149 Å), and is 6.7 Å thick, with its lowest 50% of atoms held. In rev-vdW-DF2's tests of this slab with Cl, CO and an adatom, a finer k-mesh than the energies' moved an energy of adsorption by up to 0.03 eV (1.5%), a wider cell (where the site was the same) by 0.02 eV (0.8%), and more held layers by 0.02 eV (0.9%), where the percentages are of those energies' mean size. ", "method": "Plane-wave PAW DFT. rev-vdW-DF2 made the structures and vibrations, from starts that learned potentials proposed, and r²SCAN+rVV10, optB88-vdW and RPBE are single points on those structures. optB88-vdW is close kin to rev-vdW-DF2, so their agreement shows little, and RPBE has no dispersion, so it binds large fragments too weakly. A star marks what is adsorbed. Each fragment is alone in its cell on a clean face, where a film that grows is crowded and rough. Energies are electronic, with no zero-point energy unless they say so. The slab is Mo64, with its lowest 32 atoms held, in a cell of 1.12 nm² by 22.5 Å, with a dipole correction. Its k-mesh is 2×2 shifted for structures and 3×3 for energies, which are extrapolated from a Gaussian smearing of 0.2 eV. Each energy had a search for lower electronic states. rev-vdW-DF2's also tested for a magnet, and the other methods have spin only where it found one. Free molecules and solids were relaxed in rev-vdW-DF2 too, in cells and meshes of their own, and each method has one cutoff for them and the slab. Atoms count as bonded within 1.22 times the sum of their covalent radii plus 0.1 Å, and hollows of different stacking aren't told apart. Wavenumbers are with the slab held still, so by the reduced mass the stretch of a bond to one of its atoms is too low, by up to about half where that atom is much the lighter.", "search": "The learned potential PET-MAD relaxed 40 starts, which were made by docking it at random sites. It then tried 16 changes to the lowest. Another learned potential relaxed 48 more starts. DFT relaxed 4 of the proposed structures.", "known_errors": ["Against 9 binding energies of H, O and small molecules on Ru, Rh and Ir, derived from measurements, the mean absolute error was 0.33 eV (29% of the mean size) in rev-vdW-DF2, 0.49 (43%) in r²SCAN+rVV10, 0.33 (29%) in optB88-vdW and 0.29 (25%) in RPBE. In rev-vdW-DF2, all of them were too strong. RPBE's error is mostly that of NH₃ and two alkanes, which it binds too weakly or not at all. In rev-vdW-DF2, 7 differences between them of over 0.2 eV (0.61 on average) were 25% off, and 100% had the right sign. So rev-vdW-DF2 missed our pass mark (0.2 eV and 25%, with differences under 50% off and 85% right in sign). Trends between faces are barely tested. No measured case had a halogen, a precursor or a large ligand, or was on Mo or a compound.", "In all 26 whole reactions that were checked against tabulated enthalpies (of metal halides, carbonyls and RuO₄), all four methods put the way from the gaseous precursor to the film too far uphill, by a mean 1.6 to 1.9 eV a molecule (47% to 57% of the mean size). Their spread doesn't show this error, and how it's shared among the steps is unknown.", "A random 75 early fragments were searched again, about three times as hard and from another seed. In rev-vdW-DF2 that found a state over 0.1 eV lower (3% of a mean formation energy) in 6 of them, by at most 0.8 eV. The larger ones among them had had about 50 to 65 starts on PET-MAD, where later ones have 112."], "first_starts_that_became_something_else_on_PET-MAD": {"Mo* + F*": 2}, "formation_energy_eV": {"reaction": "Mo(solid) + HF(g) → MoF* + 0.5 H2(g)", "rev-vdW-DF2": -0.33, "r²SCAN+rVV10": -0.41, "optB88-vdW": -0.49, "RPBE": -0.34, "range": "0.16 eV, 41% of their mean size (0.16 eV without RPBE)", "signs": "agree"}, "in_rev-vdW-DF2": {"bonded": "Mo to 4 Mo", "bonds_to_the_slab_Å": {"Mo1–Mo(s)": [2.46, 2.46, 2.79, 2.79]}, "own_bonds_Å": {"Mo1–F2": 1.89}, "bader_charge_e": -0.12, "bader_charges_e": {"Mo1": 0.52, "F2": -0.64}, "work_function_eV": {"clean": 4.84, "with_it": 5.42}, "d_band_centre_of_the_bonded_atoms_when_clean_eV": -0.21, "largest_move_of_a_slab_atom_Å": 0.11, "wavenumbers_cm-1": "42 62 115 170 197 613", "poses_and_their_eV_above_it_on_the_structures_mesh": [["Mo to 4 Mo", 0.0], ["Mo to 4 Mo; F to 1 Mo", 0.31], ["Mo to 3 Mo; F to 1 Mo", 0.61], ["Mo to 4 Mo; F to 2 Mo", 0.68]], "structure_Å": "Mo1 0.00 0.00 1.84; F2 0.01 0.00 3.73; Mo(s) -0.95 -1.34 0.00; Mo(s) -1.78 1.26 0.10; Mo(s) 1.78 -1.26 0.10; Mo(s) 0.94 1.34 0.00"}, "run_times": ["a search for a fragment's poses with the learned potential PET-MAD (66 atoms): 68 s on 16 vCPUs (AMD EPYC).", "relaxations with a learned potential, and not DFT (66 atoms): 4 s on one shared H100.", "rev-vdW-DF2 relaxation of a slab, 5 runs (64 to 66 atoms): 29 to 104 s each on 16 vCPUs (AMD EPYC).", "rev-vdW-DF2 single point on a slab, with a search for lower electronic states, 3 runs (64 to 66 atoms): 19 to 242 s each on 16 vCPUs (AMD EPYC).", "r²SCAN+rVV10 single point on a slab, with a search for lower electronic states, 2 runs (64 to 66 atoms): 98 to 123 s each on 16 vCPUs (AMD EPYC).", "optB88-vdW single point on a slab, with a search for lower electronic states, 2 runs (64 to 66 atoms): 34 to 37 s each on 16 vCPUs (AMD EPYC).", "RPBE single point on a slab, with a search for lower electronic states, 2 runs (64 to 66 atoms): 32 to 37 s each on 16 vCPUs (AMD EPYC).", "rev-vdW-DF2 force constants of an adsorbate by finite differences in the DFT code (66 atoms): 120 s on 16 vCPUs (AMD EPYC)."]}